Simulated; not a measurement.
{"formula": "KClO4", "space_group": "Pnma", "property": "the electronic and static permittivities, Born charges and optical vibrations at Γ", "method": {"name": "the dielectric response, starting from the crystal as relaxed in r²SCAN+D3", "program": "our DFT code", "run_in": "r²SCAN+D3", "as_run": ["Our DFT code calculated the response to a field and the vibrations at Γ by perturbation theory in r²SCAN+D3, for the relaxed crystal."], "by_quantity": ["birefringence: r²SCAN+D3, of the electrons alone, at long wavelengths; in size", "refractive index: r²SCAN+D3, of the electrons alone, at long wavelengths"], "in_general": "Perturbation theory gives the electronic permittivity and, except in most magnets, the Born charges. Where it can't take the ground state's functional, another stands in. Harmonic vibrations give the ions' part. Against measurements, r²SCAN's electronic permittivity was typically 5% off (HSE06's 2%), at worst 31% high or 66% low, and the top frequency 3%. Across 120 crystals, r²SCAN's static permittivity was typically 4% off below 20, and 21% above. Our DFT code gives the electrons' response and force constants. A repeat uses VASP. Our own scripts take slopes where runs give only forces or Berry phases, impose symmetry and sum rules, find the modes, and apply Gonze and Lee's formulas."}, "notes": ["Our DFT code calculated the response to a field and the vibrations at Γ by perturbation theory in r²SCAN+D3, for the relaxed crystal."], "values": {"electronic_permittivity": 2.23, "static_permittivity": 5.5, "refractive_index": 1.494, "birefringence": 0.004, "lowest_optical_vibration_at_Γ_in_cm⁻¹": 53, "highest_vibration_at_Γ_without_the_longitudinal_shift_in_cm⁻¹": 1197, "highest_vibration_at_Γ_with_the_longitudinal_shift_in_cm⁻¹": 1207}, "structure": {"cell": {"a": 8.708, "b": 5.581, "c": 7.17}, "sites": [["K", "4c", 0.1802, 0.25, 0.1603], ["Cl", "4c", 0.0709, 0.25, 0.688], ["O", "4c", 0.1978, 0.25, 0.5577], ["O", "4c", 0.4266, 0.25, 0.91], ["O", "8d", 0.0811, 0.0387, 0.8059]], "relaxed_in": "r²SCAN+D3", "starting_structure": "a measured one from the Crystallography Open Database"}, "notes_on_the_results": {"notes": ["Electronic permittivity ε∞, with the ions held: 2.23 along a, 2.24 along b and 2.23 along c, with a mean of 2.23. Well below the gap and above the vibrations, the mean gives a refractive index of 1.494, and the birefringence is 0.004.", "Born charges in e, as means over directions: K +1.25, Cl +3.27, O1 −1.11 (principal values −1.80, −0.78 and −0.75), O2 −1.10 (principal values −1.89, −0.72 and −0.68), O3 −1.16 (principal values −1.91, −0.80 and −0.76).", "Static permittivity, with the ions free and the cell held: 4.96 along a, 6.46 along b and 5.04 along c, with a mean of 5.49. Of the 3.26 that the ions add to the mean, 0.91 comes from the vibration at 68 cm⁻¹ (kinetic energy 70% O and 27% K), 0.37 from that at 63 cm⁻¹ (83% O and 12% K) and 0.36 from that at 161 cm⁻¹ (59% K and 33% O). The polar vibrations' mean frequency, weighted by what each adds and taken over inverse squares, is 90 cm⁻¹.", "Optical vibrations at Γ, without the longitudinal shift, run from 53 to 1197 cm⁻¹, and number 69. The lowest one's kinetic energy is 67% O, 18% Cl and 15% K, and the highest one's 56% O and 44% Cl. With the field that a long polar wave brings, the highest frequency in any direction is 1207 cm⁻¹."]}, "run_times": {"this_calculation": ["Our DFT code, r²SCAN+D3 DFPT Γ-point phonons, permittivity and Born charges with their ground state (24 atoms, 24 k-points, further k-points of its own for the field's response): 27 s on 16 vCPUs (AMD EPYC)."]}}